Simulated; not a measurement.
{"formula": "BaAlGeH", "space_group": "P3m1", "property": "infrared spectrum", "method": {"name": "r²SCAN, from the harmonic vibrations at Γ and the Born charges", "program": "dft", "known_error": "In our tests of r²SCAN on 200 measured infrared and Raman lines of 41 crystals, half of the frequencies were within 1.6% and nine in ten within 7%, soft ones worst, but no intensity was compared with a measurement."}, "notes": ["By symmetry, the optical modes are 3A1 + 3E, seen in both Raman and infrared spectra.", "Only a few kinds of bond are examined in naming a mode's motion, so it may also stretch others.", "The lines are at their harmonic, transverse frequencies. Stability away from Γ wasn't calculated. Intensities are areas, averaged over directions and for a mole of the formula as it's written. A relative one has the largest as 100. Brackets give the direction of the field that is absorbed. Only the main shares of the kinetic energy are given."], "values": {"infrared_active_lines": 6, "strongest_line_cm-1": 852, "its_intensity_km_per_mol": 3859, "total_intensity_km_per_mol": 7377, "highest_polar_longitudinal_frequency_cm-1": 1380, "lines": [{"frequency_cm-1": 108, "symmetry": "A1 (∥ c)", "relative_intensity": 3, "raman_active": true, "kinetic_energy": "Ge 64%, Ba 36%"}, {"frequency_cm-1": 113, "symmetry": "E (⊥ c)", "relative_intensity": 2, "raman_active": true, "kinetic_energy": "Ge 46%, Ba 42%"}, {"frequency_cm-1": 227, "symmetry": "A1 (∥ c)", "relative_intensity": 0, "raman_active": true, "kinetic_energy": "Al 86%", "motion": "shifts AlH groups"}, {"frequency_cm-1": 322, "symmetry": "E (⊥ c)", "relative_intensity": 15, "raman_active": true, "kinetic_energy": "Al 77%, Ge 23%", "motion": "shifts AlH groups"}, {"frequency_cm-1": 852, "symmetry": "E (⊥ c)", "relative_intensity": 100, "raman_active": true, "kinetic_energy": "H 100%", "motion": "turns AlH groups"}, {"frequency_cm-1": 1322, "symmetry": "A1 (∥ c)", "relative_intensity": 71, "raman_active": true, "kinetic_energy": "H 97%", "motion": "stretches Al–H"}]}, "structure": {"cell": {"a": 4.345, "c": 5.264}, "sites": [["Ba", "1a", 0, 0, 0], ["Al", "1b", "1/3", "2/3", 0.4603], ["Ge", "1c", "2/3", "1/3", 0.5478], ["H", "1b", "1/3", "2/3", 0.1334]], "relaxed_in": "r²SCAN", "starting_structure": "a measured one, of the deuterated compound, from the Crystallography Open Database"}, "ground_state": {"method": "r²SCAN", "program": "dft", "energy_above_hull_meV_per_atom": 0, "magnetic_order": "none"}, "notes_on_the_results": {"notes": ["The Born charges, as means over directions and each element's atoms, are 2.24 for Ba, 1.90 for Al, −2.64 for Ge and −1.50 for H. A line's dipole needn't follow from the mean Born charges, since their principal values run from 1.09 to 2.31 for Al.", "The remaining notes are on the crystal's structure and ground state.", "At its size, the gap in r²SCAN is typically 20 to 40% too narrow, by our tests, and can be under half the real one."]}, "run_times": {"this_property": ["r²SCAN DFPT Γ-point phonons, permittivity and Born charges with their ground state (4 atoms, 288 k-points, 972-point k-mesh for the density and further k-points of its own for the field's response): 36 s on 16 vCPUs (Intel Xeon)."]}}